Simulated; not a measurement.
{"material": "amorphous SiO₂/largely crystalline HfO₂ with an oxide layer of Bi", "family": "dipole layers between amorphous silica and largely crystalline hafnia", "design": {"dopant": "Bi", "codopant": null, "share": 50}, "added_cations_1e14_per_cm2": {"Bi": 7.26}, "method": "Learned potentials made this structure. NEP89 quenched the two films, and PET-MAD relaxed them, and then, with every mass set to 25 u, melted the middle of the stack at 5000 K, held it at 3200 K for 4.5 ps, cooled it to 1400 K in 9 ps and then to 100 K, and relaxed it. r²SCAN at 500 eV (PAW, Γ point, dipole correction) then relaxed it for up to 12 steps, towards 0.12 eV/Å. Atoms tagged 0 stayed where the potentials put them, and those tagged 2 moved as one body. The undoped stacks' and crystalline oxides' values were calculated beforehand in the DFT code, with the same PAW files. A threshold shift is the vacuum step of a blank, which is the same stack with a layer of HfO₂, less this stack's.", "check_against_measurements": "This method missed its check: for six elements, differences between mean shifts were 0.32 V off, where 0.25 was allowed and predicting no change gives 0.44. That supports a large change's direction, and not its size. The other quantities are unchecked. No measured shift was compared for Bi.", "limits": "There is no silicon channel, gate metal or fixed charge, and the layer was put at the interface by hand. The potentials have no explicit long-range electrostatics. PET-MAD's energies favour large dipoles more than r²SCAN's do, so it probably exaggerates differences between layers. The slab's free faces can set its gap. The melt's height is fixed by an assumed volume for each oxide, which the added thickness mostly repeats.", "note": "This is one small glass. Its step scatters from glass to glass by 0.6 to 1.2 V, depending on the layer, so only the mean of many is a prediction. A state's shares are as the DFT code divides it among the atoms, and another division would give other shares.", "zero_of_the_shifts": "The blank only adds HfO₂ to HfO₂, which should shift nothing, yet its vacuum step lies 0.26 ± 0.05 V from that of the stack with no layer, for an unknown cause. So the zero of these shifts is unsure by about that much, and those from the blank were mostly more negative than the measured ones.", "threshold_shift_of_all_cells_V": {"mean": -0.673, "standard_error": 0.064, "cells": 128, "mean_from_the_stack_with_no_layer": -0.408}, "r2SCAN": {"vacuum_step_hafnia_less_silica_eV": -0.738, "slab_gap_eV": 3.828, "highest_filled_state_shares": {"O": 0.81, "Si": 0.02, "Hf": 0.02, "Bi": 0.15}, "lowest_empty_state_shares": {"O": 0.46, "Si": 0.01, "Hf": 0.04, "Bi": 0.49}, "threshold_shift_V": -0.677, "largest_force_left_eV_per_angstrom": 0.084, "dopants": {"Bi": {"effective_coordination_number": 4.05, "oxygen_bond_angstrom": 2.212, "share_of_its_oxygens_on_Si": 0.21, "share_of_its_oxygens_on_Hf": 0.71}}, "Si_O_Si_bridges": 45, "oxygens_on_one_Si": 6, "O_O_bonds": 0}, "structure_from_the_learned_potentials": {"cell_angstrom": [10.5, 10.5, 30.0], "elements": "O O O O O Si Si O Si Si Si O Si Si O O O Si O Si Si O O Si Si Si O O O O O Si O O O O O O O O Si O O O Si O O O O O O O O Si O O O Si Si O Si Si Si O Si O Si O O O O O Hf O O O Hf O Hf O O O O O O O Hf O O O Hf Hf O O O O Hf O O O O O O Hf Hf O Hf O Hf O O Hf O O Hf Hf O O Hf O Hf O Hf O Hf O Hf O O Hf O Hf O O Hf O O O O O O O Hf Hf Bi Bi O O O O O O Bi Bi O Bi O O O O O Bi Bi Bi", "tags": "10101100000011110010110100110001001100111010000101011100101101001011011021122222121211221221222121211111111222211122211221121112221212122121121111111111111111111111", "positions_angstrom": [[1.733, 3.859, 12.835], [6.463, 9.793, 5.44], [7.734, 6.928, 14.913], [7.145, 3.904, 5.82], [7.546, 5.315, 12.823], [9.472, 0.798, 9.241], [5.062, 9.721, 6.278], [4.737, 3.018, 6.364], [2.286, 0.317, 6.357], [1.471, 7.931, 7.626], [6.609, 5.971, 8.713], [3.157, 4.156, 8.094], [4.134, 7.289, 12.92], [2.838, 4.748, 12.08], [1.433, 8.277, 9.235], [5.385, 6.683, 13.787], [5.326, 6.929, 8.338], [5.747, 4.28, 6.555], [2.984, 6.156, 12.871], [3.699, 2.698, 7.553], [1.465, 9.592, 10.202], [2.384, 2.644, 10.127], [3.79, 0.089, 5.721], [8.1, 4.088, 11.879], [8.681, 3.822, 6.388], [6.807, 9.943, 8.707], [10.47, 10.285, 10.034], [3.41, 8.577, 13.589], [4.597, 8.189, 6.168], [6.177, 4.528, 8.106], [0.676, 4.201, 8.732], [3.595, 1.523, 10.066], [8.748, 3.639, 8.008], [8.982, 10.395, 5.5], [4.319, 4.089, 12.012], [6.733, 6.323, 10.283], [1.889, 9.407, 7.069], [8.011, 6.479, 7.992], [9.801, 2.233, 9.934], [7.84, 0.583, 9.314], [2.157, 4.095, 9.38], [4.516, 2.015, 8.772], [5.771, 2.682, 17.165], [9.978, 0.842, 7.717], [9.97, 1.032, 6.101], [5.452, 10.163, 7.817], [8.366, 7.775, 5.678], [2.745, 0.118, 9.924], [2.732, 6.909, 7.374], [1.582, 9.138, 11.738], [0.962, 0.732, 5.493], [4.58, 1.592, 11.356], [6.77, 3.21, 11.494], [1.885, 9.198, 13.344], [9.45, 2.54, 5.741], [2.49, 1.681, 7.231], [4.734, 7.668, 11.452], [7.912, 9.303, 6.019], [6.286, 7.748, 10.974], [6.476, 9.012, 9.99], [9.066, 6.73, 6.732], [7.014, 6.695, 13.503], [4.341, 6.862, 7.029], [4.889, 5.607, 6.124], [5.335, 2.816, 12.213], [9.337, 5.275, 6.05], [9.68, 3.736, 9.31], [7.887, 3.526, 15.713], [0.046, 7.358, 7.062], [2.4, 5.171, 10.546], [8.908, 4.562, 10.485], [7.828, 9.237, 7.652], [9.557, 9.401, 23.02], [1.525, 9.402, 20.57], [3.893, 7.51, 18.725], [0.17, 0.651, 22.741], [6.889, 7.65, 24.111], [5.737, 2.401, 24.55], [4.298, 2.399, 23.031], [2.929, 9.392, 24.493], [6.832, 9.418, 20.501], [0.485, 5.901, 24.556], [9.012, 5.403, 17.638], [5.738, 5.904, 24.55], [6.732, 2.33, 20.803], [9.345, 2.348, 20.927], [6.889, 4.151, 24.116], [2.928, 5.896, 24.504], [6.71, 7.142, 19.065], [0.171, 4.149, 22.744], [9.554, 2.401, 23.023], [0.153, 6.06, 18.724], [2.892, 0.649, 22.546], [5.418, 4.149, 22.735], [2.929, 2.391, 24.509], [9.923, 7.417, 16.21], [9.556, 5.901, 23.019], [4.014, 2.47, 20.918], [0.486, 2.398, 24.56], [4.032, 0.844, 18.924], [6.598, 0.892, 18.799], [1.546, 2.36, 20.632], [1.307, 0.668, 18.779], [5.264, 2.527, 19.295], [7.748, 6.946, 17.127], [1.295, 7.866, 18.529], [0.112, 9.485, 19.093], [5.419, 7.647, 22.725], [4.3, 5.897, 23.03], [2.895, 7.637, 22.545], [8.176, 2.405, 24.488], [8.07, 7.751, 20.434], [4.065, 9.389, 20.8], [9.28, 7.783, 18.834], [1.637, 7.646, 24.13], [1.636, 4.146, 24.136], [8.145, 4.151, 22.532], [5.966, 5.883, 16.997], [5.027, 5.837, 18.81], [8.145, 0.655, 22.531], [6.886, 0.652, 24.114], [8.962, 5.828, 20.712], [2.683, 0.678, 20.404], [8.176, 9.402, 24.481], [2.474, 4.217, 20.438], [9.36, 9.392, 20.869], [7.902, 0.676, 20.433], [2.893, 4.139, 22.552], [0.486, 9.399, 24.558], [4.302, 9.397, 23.022], [9.184, 3.308, 12.763], [1.638, 0.647, 24.132], [1.469, 6.092, 20.451], [0.173, 7.652, 22.736], [7.999, 3.95, 20.396], [5.738, 9.401, 24.544], [8.177, 5.905, 24.483], [1.195, 5.616, 17.02], [8.147, 7.649, 22.529], [0.153, 2.185, 14.689], [4.036, 5.93, 20.848], [5.416, 0.651, 22.729], [0.032, 2.267, 19.158], [2.716, 7.679, 20.362], [5.835, 3.983, 15.458], [9.173, 9.09, 15.243], [0.046, 2.587, 17.11], [0.663, 4.176, 19.263], [0.221, 9.941, 16.624], [5.55, 2.515, 13.772], [7.193, 7.858, 12.34], [8.487, 2.984, 18.682], [0.469, 2.173, 12.63], [9.967, 4.251, 15.827], [7.683, 8.93, 16.804], [5.325, 9.479, 18.921], [3.768, 4.137, 18.844], [6.272, 4.444, 19.586], [0.839, 8.264, 14.15], [9.246, 0.53, 18.9], [1.786, 0.213, 13.9], [1.44, 1.114, 16.002], [1.548, 7.58, 16.242], [7.789, 1.72, 17.1]]}, "structure_after_r2SCAN": {"cell_angstrom": [10.5, 10.5, 30.0], "elements": "O O O O O Si Si O Si Si Si O Si Si O O O Si O Si Si O O Si Si Si O O O O O Si O O O O O O O O Si O O O Si O O O O O O O O Si O O O Si Si O Si Si Si O Si O Si O O O O O Hf O O O Hf O Hf O O O O O O O Hf O O O Hf Hf O O O O Hf O O O O O O Hf Hf O Hf O Hf O O Hf O O Hf Hf O O Hf O Hf O Hf O Hf O Hf O O Hf O Hf O O Hf O O O O O O O Hf Hf Bi Bi O O O O O O Bi Bi O Bi O O O O O Bi Bi Bi", "tags": "10101100000011110010110100110001001100111010000101011100101101001011011021122222121211221221222121211111111222211122211221121112221212122121121111111111111111111111", "positions_angstrom": [[1.801, 3.83, 12.816], [6.463, 9.793, 5.44], [7.848, 6.829, 14.817], [7.145, 3.904, 5.82], [7.502, 5.233, 12.764], [9.467, 0.803, 9.239], [5.062, 9.721, 6.278], [4.737, 3.018, 6.364], [2.286, 0.317, 6.357], [1.471, 7.931, 7.626], [6.609, 5.971, 8.713], [3.157, 4.156, 8.094], [4.189, 7.284, 12.902], [2.898, 4.727, 12.061], [1.409, 8.271, 9.219], [5.451, 6.702, 13.76], [5.326, 6.929, 8.338], [5.747, 4.28, 6.555], [3.066, 6.126, 12.862], [3.699, 2.698, 7.553], [1.457, 9.591, 10.166], [2.372, 2.63, 10.102], [3.79, 0.089, 5.721], [8.106, 4.031, 11.825], [8.681, 3.822, 6.388], [6.807, 9.943, 8.707], [10.464, 10.288, 10.03], [3.458, 8.575, 13.548], [4.597, 8.189, 6.168], [6.177, 4.528, 8.106], [0.676, 4.201, 8.732], [3.578, 1.504, 10.039], [8.748, 3.639, 8.008], [8.982, 10.395, 5.5], [4.374, 4.061, 11.954], [6.739, 6.304, 10.275], [1.889, 9.407, 7.069], [8.011, 6.479, 7.992], [9.804, 2.237, 9.92], [7.837, 0.593, 9.302], [2.158, 4.091, 9.375], [4.516, 2.015, 8.772], [5.831, 2.64, 16.985], [9.978, 0.842, 7.717], [9.97, 1.032, 6.101], [5.452, 10.163, 7.817], [8.366, 7.775, 5.678], [2.726, 0.112, 9.854], [2.732, 6.909, 7.374], [1.631, 9.119, 11.679], [0.962, 0.732, 5.493], [4.56, 1.549, 11.321], [6.796, 3.139, 11.406], [1.947, 9.201, 13.271], [9.45, 2.54, 5.741], [2.49, 1.681, 7.231], [4.781, 7.68, 11.44], [7.912, 9.303, 6.019], [6.328, 7.736, 10.961], [6.514, 8.998, 9.98], [9.066, 6.73, 6.732], [7.069, 6.644, 13.44], [4.341, 6.862, 7.029], [4.889, 5.607, 6.124], [5.365, 2.761, 12.142], [9.337, 5.275, 6.05], [9.684, 3.74, 9.301], [7.93, 3.468, 15.537], [0.046, 7.358, 7.062], [2.428, 5.159, 10.538], [8.908, 4.571, 10.457], [7.828, 9.237, 7.652], [9.596, 9.346, 22.808], [1.562, 9.357, 20.37], [3.929, 7.456, 18.507], [0.208, 0.596, 22.529], [6.927, 7.595, 23.899], [5.776, 2.346, 24.339], [4.336, 2.344, 22.819], [2.968, 9.337, 24.281], [6.862, 9.372, 20.281], [0.524, 5.846, 24.344], [9.05, 5.346, 17.457], [5.776, 5.849, 24.339], [6.772, 2.281, 20.603], [9.379, 2.294, 20.724], [6.928, 4.096, 23.904], [2.966, 5.84, 24.292], [6.743, 7.084, 18.899], [0.209, 4.094, 22.532], [9.593, 2.346, 22.811], [0.191, 6.007, 18.547], [2.931, 0.594, 22.334], [5.456, 4.094, 22.523], [2.967, 2.336, 24.298], [10.028, 7.381, 16.093], [9.594, 5.846, 22.807], [4.05, 2.425, 20.707], [0.524, 2.343, 24.348], [4.079, 0.804, 18.715], [6.637, 0.844, 18.595], [1.586, 2.309, 20.442], [1.353, 0.625, 18.584], [5.315, 2.492, 19.098], [7.809, 6.914, 16.982], [1.342, 7.822, 18.344], [0.148, 9.441, 18.891], [5.458, 7.592, 22.513], [4.339, 5.842, 22.818], [2.934, 7.582, 22.333], [8.215, 2.349, 24.276], [8.108, 7.708, 20.242], [4.11, 9.343, 20.581], [9.314, 7.732, 18.646], [1.676, 7.591, 23.918], [1.674, 4.091, 23.924], [8.184, 4.096, 22.32], [6.014, 5.842, 16.819], [5.067, 5.788, 18.622], [8.184, 0.6, 22.319], [6.925, 0.596, 23.902], [9.015, 5.782, 20.507], [2.725, 0.632, 20.197], [8.215, 9.346, 24.269], [2.517, 4.166, 20.238], [9.396, 9.347, 20.661], [7.936, 0.627, 20.232], [2.931, 4.083, 22.34], [0.525, 9.343, 24.346], [4.341, 9.342, 22.81], [9.222, 3.27, 12.685], [1.676, 0.592, 23.92], [1.52, 6.05, 20.258], [0.212, 7.596, 22.524], [8.042, 3.907, 20.192], [5.776, 9.346, 24.332], [8.216, 5.85, 24.271], [1.259, 5.532, 16.87], [8.186, 7.594, 22.317], [0.18, 2.125, 14.567], [4.087, 5.886, 20.637], [5.454, 0.596, 22.517], [0.075, 2.224, 18.98], [2.756, 7.636, 20.153], [5.89, 3.947, 15.312], [9.294, 9.044, 15.09], [0.092, 2.562, 16.947], [0.686, 4.13, 19.11], [0.282, 9.925, 16.463], [5.602, 2.421, 13.68], [7.276, 7.816, 12.296], [8.526, 2.929, 18.485], [0.532, 2.154, 12.536], [9.987, 4.21, 15.656], [7.763, 8.891, 16.621], [5.361, 9.44, 18.696], [3.805, 4.089, 18.634], [6.313, 4.399, 19.405], [0.893, 8.267, 14.056], [9.283, 0.482, 18.699], [1.864, 0.226, 13.782], [1.491, 1.101, 15.888], [1.656, 7.481, 16.11], [7.836, 1.644, 16.91]]}, "run_times": ["melt and quench of 2 cells with the learned potential PET-MAD, 64 runs (164 atoms): 2,056 to 6,137 s each on 4 vCPUs (AMD EPYC, Intel Xeon).", "r²SCAN relaxation, 128 runs (164 atoms): 102 to 1,683 s each on 16 vCPUs (AMD EPYC, Intel Xeon).", "HSE06 single point, 4 runs (164 atoms): 392 to 1,036 s each on 16 vCPUs (AMD EPYC, Intel Xeon)."]}